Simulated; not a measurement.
{"formula": "CsNa2CuO2", "space_group": "Pnnm", "property": "effective masses", "method": {"name": "r²SCAN without spin–orbit coupling or phonons, as the bare bands' conductivity masses, averaged over each edge's carriers at 300 K", "program": "The DFT code and BoltzTraP2 26.3.1", "known_error": "We have no test on bands as narrow as its holes', whose masses depend strongly on the functional, and whose real carriers often hop as small polarons, while in our tests the electrons' masses of 12 semiconductors were 8% off HSE06's."}, "notes": ["A carrier's mass is the harmonic mean over directions.", "The distance to the next band is the least at one k-point, among the states within 0.1 eV of the edge.", "Coordinates of k are in the reciprocal axes of the conventional cell.", "The remaining notes are on the crystal's structure and ground state.", "r²SCAN binds monovalent Cu in oxides too weakly against divalent Cu and the metal, by about 0.1 eV for each Cu atom in our test against measurement. So it makes Cu₂O unstable against CuO and Cu, though the real one is stable.", "r²SCAN puts Cu's and Ag's filled d levels too high, so such a compound's gap is typically 0.8 to 1.5 eV too narrow, and can close."], "values": {"electron_mass_mₑ": 0.73, "electron_masses_by_direction_mₑ": {"along b": 0.48, "along c": 0.86, "along a": 1.1}, "electron_density_of_states_mass_mₑ": 0.75, "effective_density_of_conduction_states_at_300_K_per_cm3": 1.6e+19, "conduction_bottom_at": "Γ", "distance_to_the_next_conduction_band_eV": 1.2, "hole_mass_mₑ": 12, "hole_masses_by_direction_mₑ": {"along b": 10, "along a": 12, "along c": 16}, "hole_density_of_states_mass_mₑ": 14, "effective_density_of_valence_states_at_300_K_per_cm3": 1.4e+21, "valence_top_at": "zone-boundary point k = (0, 0.5, 0.5)", "distance_to_the_next_valence_band_eV": 0.0}, "structure": {"cell": {"a": 5.672, "b": 9.599, "c": 4.154}, "sites": [["Cs", "2a", 0, 0, 0], ["Na", "4g", 0.49, 0.219, 0], ["Cu", "2c", 0, 0.5, 0], ["O", "4g", 0.1648, 0.6596, 0]], "relaxed_in": "r²SCAN", "starting_structure": "a calculated one from the Alexandria database"}, "ground_state": {"method": "r²SCAN", "program": "dft", "energy_above_hull_meV_per_atom": 3, "magnetic_order": "none"}, "notes_on_the_results": {"notes": ["Two bands meet at the valence top, to within 5 meV."]}, "run_times": {"this_property": ["r²SCAN single point with band energies, 3 runs (12 atoms, 40 k-points): from 6 s (bands at 1 k-point) to 21 s (bands at 48 k-points) on 4 vCPUs (Intel Xeon), summing to 40 s.", "r²SCAN single point with band energies, 4 runs (12 atoms, 40 k-points): from 9 s (bands at 320 k-points) to 18 s (bands at 259 k-points) on 16 vCPUs, summing to 53 s.", "BoltzTraP2, band interpolation and Boltzmann transport (12 atoms, 6 bands, 541 irreducible k-points): 14 s on 4 vCPUs (Intel Xeon).", "Together these used 18 vCPU-minutes."]}}